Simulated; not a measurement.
{"series": "Permittivity and gap: Ruddlesden–Popper Srₙ₊₁TiₙO₃ₙ₊₁, stress-free", "what_changes": "n", "about": "These values are gathered from the members' own records, and the series may have further members that aren't given here. A pair of members is compared in the methods that have both. The methods disagree on it if two put it in opposite orders, each by more than any stated margin, and it's otherwise too close to tell if one is within that margin. Signs are counted likewise. A percentage is null where the mean size is within the margin. Agreement between methods doesn't show that they're right.", "quantities": [{"quantity": "1000 over the mean static permittivity", "methods_and_checks": [{"for": ["1", "2", "3", "4"], "about": "DFT in VASP at 0 K, in small ordered cells, from structures that the learned potential PET-MAD proposed. Each functional has its own relaxations. A ferroelectric cell's permittivity is that of one frozen domain. So a dopant or strain that makes it more polar can lower it here, and yet raise it at room temperature, by bringing the Curie point nearer. No such permittivity has a check against measurements. Of the checks against measurements that bear on such cells, r²SCAN+rVV10 passed 2 and missed 2, as the members' records say."}, {"for": ["∞, the perovskite"], "about": "DFT in VASP at 0 K, in small ordered cells, from structures that the learned potential PET-MAD proposed. Each functional has its own relaxations. A ferroelectric cell's permittivity is that of one frozen domain. So a dopant or strain that makes it more polar can lower it here, and yet raise it at room temperature, by bringing the Curie point nearer. No such permittivity has a check against measurements. Of the checks against measurements that bear on such cells, r²SCAN+rVV10 passed 2 and missed 2, as the members' records say. Undoped SrTiO₃ is slightly ferroelectric here in r²SCAN+rVV10 and PBEsol, but not in the LDA, so a change that undoes this can raise its permittivity. The real crystal isn't polar even when cold, because of its ions' quantum motion, which is left out here."}]}, {"quantity": "the permittivity between fields of ±1 MV/cm along the most polarisable axis", "methods_and_checks": ["DFT in VASP at 0 K, in small ordered cells, from structures that the learned potential PET-MAD proposed. Each functional has its own relaxations. Of the checks against measurements that bear on such cells, r²SCAN+rVV10 passed none and missed 1, as the members' records say."], "agreement": {"margin": 5.8, "all methods": {"on_each_pair's_order": {"agree": 10, "disagree": 0}}, "LDA against r²SCAN+rVV10": {"on_each_pair's_order": {"agree": 10, "disagree": 0}, "mean_difference": -16.3, "mean_absolute_difference_as_percent_of_the_mean_size": 11.1}}}, {"quantity": "the gap, in eV", "methods_and_checks": ["DFT in VASP at 0 K, in small ordered cells, from structures that the learned potential PET-MAD proposed. Each functional has its own relaxations, but for the hybrids and any G₀W₀, which are on the r²SCAN+rVV10 structures. Of the checks against measurements that bear on such cells, HSE06 passed 1 and missed none, as the members' records say."], "agreement": {"margin": 0.02, "all methods": {"on_each_pair's_order": {"agree": 6, "disagree": 3, "too_close_to_tell": 1}}, "LDA against r²SCAN+rVV10": {"on_each_pair's_order": {"agree": 8, "disagree": 0, "too_close_to_tell": 2}, "mean_difference": -0.416, "mean_absolute_difference_as_percent_of_the_mean_size": 17.8}, "HSE06 against r²SCAN+rVV10": {"on_each_pair's_order": {"agree": 8, "disagree": 0, "too_close_to_tell": 2}, "mean_difference": 1.12, "mean_absolute_difference_as_percent_of_the_mean_size": 48.0}, "dielectric-dependent hybrid against r²SCAN+rVV10": {"on_each_pair's_order": {"agree": 7, "disagree": 2, "too_close_to_tell": 1}, "mean_difference": 1.2, "mean_absolute_difference_as_percent_of_the_mean_size": 51.5}}}]}